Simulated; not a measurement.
{"material": "amorphous Si₀.₆Ba₀.₄O₁.₆ on Si₃Ge", "family": "amorphous insulators on silicon, germanium and other cubic channels", "design": {"channel": "Si3Ge", "host": "Si", "guest": "Ba", "share": 0.4, "nitrogen": 0}, "what": "one periodic stack of amorphous Si₀.₆Ba₀.₄O₁.₆ and Si₃Ge(001), with two interfaces", "formula": "Ba18Ge24O88Si91", "method": "A stack is periodic, with two abrupt interfaces on Si₃Ge(001), and has no native oxide, interlayer, hydrogen or fixed charge. The insulator has just enough extra anions to take the electrons of the faces' cut bonds. The channel is an unstrained, ordered cell of eight atoms, and not a random alloy. The insulator was melted and quenched between the faces by the learned potential PET-MAD, with every mass set to 25 u, under restraints that keep the channel whole, its back bonds free of anions, the anions apart and the film unpolarised. Then r²SCAN relaxed it for up to about eight steps at one k-point, with the channel's inner planes held, and lined up the two sides by the potentials at their atoms. The insulator's edges are medians over 6 cells of the glass alone, which PET-MAD quenched and r²SCAN relaxed. They are from PBE0 with 1/ε∞ of exact exchange, in one snapshot of PET-MAD's zero-point and 300 K vibrations. The channel's edges are HSE06's at r²SCAN's lattice, with the valence edge raised as spin–orbit coupling raises r²SCAN's. The code is our DFT code, but for the channel's lattice and spin–orbit shift and the glass's ε∞, which are VASP's.", "check_against_measurements": {"summary": "This method failed its check, against internal photoemission from one group on 12 channels and photoemission from seven groups on silicon. Between channels, a change in the insulator's conduction edge over the channel's valence edge was 0.68 eV off (root mean square), where 0.5 was allowed and predicting no change gives 0.70. A change of insulator was 0.69 eV off for electrons, against 0.64, and 0.87 for holes, against 0.92. Without silica, both were about twice as far off as predicting no change. Against internal photoemission, the conduction edges of insulators other than silica lay 0.5 eV too low on silicon, on average, and 0.5 eV too high on germanium. Barriers for holes were 0.7 eV too high on average, and Al₂O₃'s and HfO₂'s on silicon 0.9 to 2.3 eV too high. Nine of the alloy channels weren't compared, SiGe among them. The channel's gap, which the barrier for electrons subtracts, is unchecked, as are the density, the permittivity and the bonds.", "properties": {}}, "caveats": ["The potential feels no long-range field, and it sets where the ions near the interface end up, and so the interface's dipole. Melting eight pairs again in r²SCAN moved their mean barriers by up to 0.7 eV, and the standard errors leave that out.", "A stack has a gap if r²SCAN gives it over 0.3 eV at its one k-point. The others are averaged in, and the mean is unsound if they are the majority.", "By our own rule, a cell is partly crystallised if its cations' strongest Bragg peak is over half a perfect crystal's. Glassy ones have 0.15 to 0.4 of it, and some lie between.", "The hybrid's gaps of these glasses can miss those of real films by about 2 eV either way. Silica's is 9.9 eV against a measured 8.9 (Afanas'ev and Stesmans, 2000)."], "against_photoemission": "This very pair wasn't compared. In the check's Si₀.₆Hf₀.₄O₂ on Si, the insulator's conduction edge over the channel's valence edge is 0.28 eV above one group's measured value, and the barrier for holes is 1.22 eV above one group's measured value. In the check's SiO₂ on Si, the insulator's conduction edge over the channel's valence edge is 0.11 eV below the median of 3 series of measurements (whose values span 0.2 eV), and the barrier for holes is 1.13 eV above the median of 5 series of measurements (whose values span 0.5 eV). This design may miss by another amount.", "this_stack": {"electron_barrier_ev": 2.389, "hole_barrier_ev": 4.0, "r2scan_gap_at_one_k_point_ev": 1.165}, "mean_of_all_stacks": {"electron_barrier_ev": 2.31, "hole_barrier_ev": 4.079, "percent_with_a_gap": 90.0}, "partly_crystallised": false, "strongest_bragg_peak_of_the_cations": 0.184, "mean_atom_of_the_channel_faces": {"bonds_to_insulator_anions": 2.0, "bonds_to_insulator_cations": 0.0, "bonds_along_the_face": 0.0, "share_with_under_four_bonds": 0.0}, "largest_force_left_ev_angstrom": 0.066, "quench_ps": 13.8, "structure_from_learned_potential": {"lattice_angstrom": [[10.99, 0.0, 0.0], [0.0, 10.99, 0.0], [0.0, 0.0, 33.372]], "sites_fractional": [["Si", 0.0272, 0.028, 0.4096], ["Si", 0.2337, 0.2307, 0.4119], ["Si", 0.9808, 0.4694, 0.4092], ["Si", 0.2334, 0.7411, 0.4199], ["Si", 0.4919, 0.0233, 0.4105], ["Si", 0.7654, 0.271, 0.4105], ["Si", 0.5309, 0.5341, 0.4216], ["Si", 0.7433, 0.7404, 0.4118], ["Ge", 0.1266, 0.3684, 0.3698], ["Si", 0.3704, 0.1334, 0.3676], ["Ge", 0.1301, 0.8746, 0.3731], ["Si", 0.3804, 0.6328, 0.3786], ["Ge", 0.6135, 0.3801, 0.3748], ["Si", 0.8763, 0.1285, 0.3712], ["Ge", 0.6188, 0.8791, 0.3742], ["Si", 0.8835, 0.6295, 0.3719], ["Si", 0.9985, 0.2489, 0.3283], ["Ge", 0.2515, 0.9993, 0.3286], ["Si", 0.0034, 0.7526, 0.3302], ["Ge", 0.2566, 0.5054, 0.3324], ["Si", 0.4997, 0.2549, 0.3295], ["Ge", 0.75, 0.0001, 0.3307], ["Si", 0.4977, 0.7501, 0.3317], ["Ge", 0.7497, 0.5017, 0.331], ["Si", 0.1236, 0.1264, 0.2882], ["Si", 0.3764, 0.3736, 0.2882], ["Si", 0.1236, 0.6264, 0.2882], ["Si", 0.3764, 0.8736, 0.2882], ["Si", 0.6236, 0.1264, 0.2882], ["Si", 0.8764, 0.3736, 0.2882], ["Si", 0.6236, 0.6264, 0.2882], ["Si", 0.8764, 0.8736, 0.2882], ["Si", 0.9986, 0.0014, 0.2479], ["Si", 0.2514, 0.2486, 0.2479], ["Si", 0.9986, 0.5014, 0.2479], ["Si", 0.2514, 0.7486, 0.2479], ["Si", 0.4986, 0.0014, 0.2479], ["Si", 0.7514, 0.2486, 0.2479], ["Si", 0.4986, 0.5014, 0.2479], ["Si", 0.7514, 0.7486, 0.2479], ["Ge", 0.1236, 0.3736, 0.2067], ["Si", 0.3764, 0.1264, 0.2067], ["Ge", 0.1236, 0.8736, 0.2067], ["Si", 0.3764, 0.6264, 0.2067], ["Ge", 0.6236, 0.3736, 0.2067], ["Si", 0.8764, 0.1264, 0.2067], ["Ge", 0.6236, 0.8736, 0.2067], ["Si", 0.8764, 0.6264, 0.2067], ["Si", 0.9986, 0.2486, 0.1647], ["Ge", 0.2514, 0.0014, 0.1647], ["Si", 0.9986, 0.7486, 0.1647], ["Ge", 0.2514, 0.5014, 0.1647], ["Si", 0.4986, 0.2486, 0.1647], ["Ge", 0.7514, 0.0014, 0.1647], ["Si", 0.4986, 0.7486, 0.1647], ["Ge", 0.7514, 0.5014, 0.1647], ["Si", 0.1236, 0.1264, 0.1235], ["Si", 0.3764, 0.3736, 0.1235], ["Si", 0.1236, 0.6264, 0.1235], ["Si", 0.3764, 0.8736, 0.1235], ["Si", 0.6236, 0.1264, 0.1235], ["Si", 0.8764, 0.3736, 0.1235], ["Si", 0.6236, 0.6264, 0.1235], ["Si", 0.8764, 0.8736, 0.1235], ["Si", 0.9975, 0.0042, 0.0834], ["Si", 0.25, 0.2488, 0.0833], ["Si", 0.0002, 0.5008, 0.0819], ["Si", 0.2511, 0.7494, 0.0824], ["Si", 0.5003, 0.9997, 0.0821], ["Si", 0.753, 0.247, 0.0825], ["Si", 0.4983, 0.5042, 0.0844], ["Si", 0.7505, 0.7485, 0.0834], ["Ge", 0.1181, 0.3658, 0.0403], ["Si", 0.3781, 0.129, 0.0426], ["Ge", 0.1255, 0.8801, 0.0434], ["Si", 0.3841, 0.6321, 0.0416], ["Ge", 0.6225, 0.3748, 0.0449], ["Si", 0.8789, 0.128, 0.0396], ["Ge", 0.6139, 0.8595, 0.0407], ["Si", 0.8842, 0.6356, 0.0421], ["Si", 0.0248, 0.2199, 0.9958], ["Ge", 0.246, 0.0114, 0.9997], ["Si", 0.987, 0.7804, 0.0009], ["Ge", 0.2746, 0.4807, 0.0055], ["Si", 0.4817, 0.2729, 0.0034], ["Ge", 0.7651, 0.9717, 0.004], ["Si", 0.5167, 0.7217, 0.9919], ["Ge", 0.7359, 0.5207, 0.006], ["O", 0.8781, 0.8187, 0.8626], ["Ba", 0.1523, 0.2987, 0.5095], ["O", 0.7179, 0.8177, 0.7729], ["O", 0.9818, 0.3387, 0.5777], ["O", 0.8658, 0.5219, 0.6074], ["O", 0.2956, 0.9643, 0.9545], ["O", 0.9642, 0.7594, 0.6472], ["Ba", 0.0393, 0.6908, 0.5722], ["Si", 0.3335, 0.817, 0.6068], ["O", 0.0738, 0.7302, 0.9653], ["Ba", 0.6516, 0.8386, 0.8971], ["Ba", 0.5488, 0.0282, 0.781], ["Si", 0.4463, 0.7249, 0.8144], ["O", 0.7477, 0.2435, 0.4593], ["O", 0.0141, 0.4652, 0.4582], ["Si", 0.9792, 0.4289, 0.619], ["Si", 0.578, 0.2069, 0.857], ["Si", 0.2611, 0.1269, 0.7533], ["O", 0.3133, 0.9876, 0.7612], ["O", 0.5479, 0.6564, 0.7848], ["Si", 0.8588, 0.2664, 0.5636], ["O", 0.6567, 0.017, 0.6195], ["Ba", 0.0984, 0.9404, 0.6755], ["O", 0.2906, 0.9847, 0.5153], ["O", 0.9164, 0.1509, 0.5373], ["O", 0.749, 0.006, 0.475], ["Ba", 0.4008, 0.6149, 0.5277], ["O", 0.5086, 0.5021, 0.4674], ["O", 0.3936, 0.6404, 0.8491], ["O", 0.657, 0.0294, 0.7142], ["Si", 0.8244, 0.8447, 0.7398], ["O", 0.0244, 0.523, 0.7529], ["O", 0.7611, 0.3441, 0.5409], ["Si", 0.9112, 0.6035, 0.7437], ["O", 0.0097, 0.5191, 0.9411], ["O", 0.9021, 0.9087, 0.5227], ["Ba", 0.7969, 0.3624, 0.8154], ["O", 0.888, 0.9907, 0.5959], ["Si", 0.9542, 0.0158, 0.5527], ["O", 0.3887, 0.3753, 0.9846], ["O", 0.7747, 0.5777, 0.7653], ["O", 0.472, 0.8263, 0.5059], ["Ba", 0.7301, 0.3831, 0.6861], ["Ba", 0.4317, 0.4776, 0.9029], ["O", 0.8715, 0.5918, 0.6955], ["Si", 0.3293, 0.2806, 0.8213], ["Ba", 0.1907, 0.6176, 0.6919], ["O", 0.5758, 0.1077, 0.8959], ["O", 0.8068, 0.2164, 0.7362], ["O", 0.2999, 0.9643, 0.5974], ["Ba", 0.5513, 0.2554, 0.5745], ["O", 0.5962, 0.1317, 0.5158], ["O", 0.3408, 0.7531, 0.7803], ["Si", 0.72, 0.5653, 0.6006], ["O", 0.1289, 0.1217, 0.9888], ["O", 0.5543, 0.2139, 0.9659], ["O", 0.6499, 0.631, 0.4253], ["O", 0.1618, 0.6582, 0.8948], ["Si", 0.3642, 0.8964, 0.4845], ["Si", 0.7905, 0.0698, 0.6239], ["O", 0.3137, 0.4209, 0.7096], ["O", 0.5837, 0.1168, 0.433], ["Si", 0.083, 0.5868, 0.4782], ["O", 0.6817, 0.0061, 0.9579], ["O", 0.2778, 0.3593, 0.8572], ["O", 0.96, 0.3456, 0.6573], ["O", 0.298, 0.804, 0.6541], ["Ba", 0.7701, 0.5209, 0.4915], ["O", 0.8482, 0.0788, 0.6688], ["O", 0.4785, 0.8002, 0.601], ["O", 0.6285, 0.4584, 0.6125], ["Ba", 0.1704, 0.5563, 0.8216], ["Si", 0.8739, 0.498, 0.9245], ["O", 0.7856, 0.4565, 0.9605], ["O", 0.1533, 0.1262, 0.7214], ["O", 0.1333, 0.6409, 0.4347], ["Ba", 0.9699, 0.9996, 0.8259], ["O", 0.1633, 0.8185, 0.7345], ["Si", 0.7903, 0.0885, 0.7157], ["O", 0.098, 0.0056, 0.559], ["Ba", 0.1855, 0.2854, 0.6653], ["Ba", 0.2933, 0.8526, 0.8914], ["O", 0.9767, 0.9625, 0.4507], ["Si", 0.2361, 0.8598, 0.7737], ["Si", 0.8619, 0.6751, 0.8581], ["O", 0.724, 0.6756, 0.6367], ["O", 0.2726, 0.794, 0.4644], ["Si", 0.4109, 0.3522, 0.7387], ["O", 0.4999, 0.849, 0.8339], ["O", 0.8758, 0.9823, 0.741], ["O", 0.8593, 0.3852, 0.4134], ["O", 0.1056, 0.5016, 0.6216], ["O", 0.7754, 0.8084, 0.6953], ["O", 0.2389, 0.5482, 0.9583], ["O", 0.1257, 0.1297, 0.4256], ["Si", 0.6455, 0.1367, 0.9378], ["O", 0.7212, 0.6638, 0.8368], ["O", 0.7902, 0.2066, 0.6034], ["Si", 0.2475, 0.0377, 0.5588], ["O", 0.3798, 0.1998, 0.7349], ["O", 0.7023, 0.6323, 0.5583], ["O", 0.1681, 0.8813, 0.8155], ["O", 0.3723, 0.3772, 0.7863], ["O", 0.6227, 0.6192, 0.9852], ["O", 0.9457, 0.5823, 0.8351], ["Si", 0.8418, 0.7068, 0.6651], ["Si", 0.1207, 0.6153, 0.9377], ["O", 0.8784, 0.8683, 0.9834], ["O", 0.2328, 0.1872, 0.7976], ["Si", 0.6637, 0.1279, 0.4741], ["O", 0.6805, 0.1568, 0.8268], ["O", 0.1838, 0.5391, 0.5092], ["O", 0.8231, 0.6209, 0.9034], ["O", 0.9316, 0.7504, 0.7511], ["O", 0.5988, 0.3448, 0.8695], ["O", 0.2862, 0.2911, 0.4509], ["O", 0.7697, 0.2067, 0.9307], ["O", 0.2751, 0.1791, 0.5642], ["O", 0.9484, 0.1606, 0.8771], ["O", 0.4027, 0.973, 0.4452], ["O", 0.5506, 0.3724, 0.7308], ["Ba", 0.6421, 0.8734, 0.5534], ["O", 0.9824, 0.2646, 0.9523], ["Si", 0.9008, 0.2438, 0.9117], ["O", 0.2583, 0.7335, 0.5764], ["Si", 0.6904, 0.6775, 0.7899], ["Si", 0.8608, 0.913, 0.4746], ["O", 0.4771, 0.7607, 0.948], ["O", 0.9768, 0.6608, 0.4993], ["Ba", 0.5451, 0.8637, 0.6708], ["O", 0.4427, 0.1884, 0.8349], ["O", 0.8026, 0.7895, 0.4554], ["O", 0.8796, 0.3832, 0.8935]]}, "structure_after_r2scan": {"lattice_angstrom": [[10.99, 0.0, 0.0], [0.0, 10.99, 0.0], [0.0, 0.0, 33.372]], "sites_fractional": [["Si", 0.0294, 0.0253, 0.4091], ["Si", 0.2365, 0.2269, 0.4105], ["Si", 0.9791, 0.4643, 0.4074], ["Si", 0.2344, 0.7344, 0.419], ["Si", 0.4914, 0.0168, 0.4097], ["Si", 0.7667, 0.2663, 0.4092], ["Si", 0.533, 0.5282, 0.4195], ["Si", 0.7443, 0.7341, 0.41], ["Ge", 0.1278, 0.3658, 0.3693], ["Si", 0.3725, 0.1291, 0.3671], ["Ge", 0.1309, 0.8709, 0.3733], ["Si", 0.3818, 0.6295, 0.3783], ["Ge", 0.6136, 0.3743, 0.374], ["Si", 0.8787, 0.1251, 0.3709], ["Ge", 0.6203, 0.8757, 0.3742], ["Si", 0.8849, 0.6262, 0.371], ["Si", 0.9984, 0.2479, 0.3278], ["Ge", 0.2507, 0.9976, 0.3282], ["Si", 0.003, 0.7513, 0.3296], ["Ge", 0.2563, 0.505, 0.3316], ["Si", 0.4989, 0.2524, 0.3286], ["Ge", 0.7497, 0.9993, 0.3303], ["Si", 0.4973, 0.7489, 0.3312], ["Ge", 0.7494, 0.4997, 0.3304], ["Si", 0.1236, 0.1264, 0.2882], ["Si", 0.3764, 0.3736, 0.2882], ["Si", 0.1236, 0.6264, 0.2882], ["Si", 0.3764, 0.8736, 0.2882], ["Si", 0.6236, 0.1264, 0.2882], ["Si", 0.8764, 0.3736, 0.2882], ["Si", 0.6236, 0.6264, 0.2882], ["Si", 0.8764, 0.8736, 0.2882], ["Si", 0.9986, 0.0014, 0.2479], ["Si", 0.2514, 0.2486, 0.2479], ["Si", 0.9986, 0.5014, 0.2479], ["Si", 0.2514, 0.7486, 0.2479], ["Si", 0.4986, 0.0014, 0.2479], ["Si", 0.7514, 0.2486, 0.2479], ["Si", 0.4986, 0.5014, 0.2479], ["Si", 0.7514, 0.7486, 0.2479], ["Ge", 0.1236, 0.3736, 0.2067], ["Si", 0.3764, 0.1264, 0.2067], ["Ge", 0.1236, 0.8736, 0.2067], ["Si", 0.3764, 0.6264, 0.2067], ["Ge", 0.6236, 0.3736, 0.2067], ["Si", 0.8764, 0.1264, 0.2067], ["Ge", 0.6236, 0.8736, 0.2067], ["Si", 0.8764, 0.6264, 0.2067], ["Si", 0.9986, 0.2486, 0.1647], ["Ge", 0.2514, 0.0014, 0.1647], ["Si", 0.9986, 0.7486, 0.1647], ["Ge", 0.2514, 0.5014, 0.1647], ["Si", 0.4986, 0.2486, 0.1647], ["Ge", 0.7514, 0.0014, 0.1647], ["Si", 0.4986, 0.7486, 0.1647], ["Ge", 0.7514, 0.5014, 0.1647], ["Si", 0.1236, 0.1264, 0.1235], ["Si", 0.3764, 0.3736, 0.1235], ["Si", 0.1236, 0.6264, 0.1235], ["Si", 0.3764, 0.8736, 0.1235], ["Si", 0.6236, 0.1264, 0.1235], ["Si", 0.8764, 0.3736, 0.1235], ["Si", 0.6236, 0.6264, 0.1235], ["Si", 0.8764, 0.8736, 0.1235], ["Si", 0.998, 0.0031, 0.0831], ["Si", 0.2471, 0.2504, 0.0828], ["Si", 0.9993, 0.5009, 0.0818], ["Si", 0.25, 0.7496, 0.0823], ["Si", 0.4993, 0.0007, 0.0822], ["Si", 0.7518, 0.2476, 0.0823], ["Si", 0.4986, 0.5031, 0.0842], ["Si", 0.7484, 0.7501, 0.0833], ["Ge", 0.113, 0.3659, 0.0385], ["Si", 0.3749, 0.1282, 0.0426], ["Ge", 0.1239, 0.8783, 0.0422], ["Si", 0.382, 0.6304, 0.0415], ["Ge", 0.62, 0.3725, 0.0437], ["Si", 0.8768, 0.1268, 0.0393], ["Ge", 0.6108, 0.8611, 0.04], ["Si", 0.8808, 0.6348, 0.0422], ["Si", 0.0205, 0.2155, 0.9948], ["Ge", 0.2442, 0.0123, 0.9994], ["Si", 0.9817, 0.7786, 0.0006], ["Ge", 0.2721, 0.4802, 0.0056], ["Si", 0.4766, 0.2711, 0.0028], ["Ge", 0.7634, 0.9717, 0.0036], ["Si", 0.514, 0.7201, 0.9923], ["Ge", 0.7324, 0.5215, 0.0065], ["O", 0.8788, 0.8122, 0.8596], ["Ba", 0.1518, 0.2873, 0.5065], ["O", 0.7091, 0.7975, 0.7695], ["O", 0.9856, 0.3255, 0.575], ["O", 0.872, 0.5135, 0.6025], ["O", 0.2941, 0.9631, 0.9541], ["O", 0.9719, 0.7391, 0.6465], ["Ba", 0.0459, 0.683, 0.5698], ["Si", 0.3357, 0.8053, 0.6056], ["O", 0.066, 0.7273, 0.9643], ["Ba", 0.655, 0.8292, 0.8996], ["Ba", 0.5407, 0.0098, 0.7801], ["Si", 0.4468, 0.7133, 0.8146], ["O", 0.7485, 0.2357, 0.4579], ["O", 0.0164, 0.4561, 0.4561], ["Si", 0.9836, 0.4201, 0.6149], ["Si", 0.5645, 0.196, 0.8551], ["Si", 0.2547, 0.1162, 0.7487], ["O", 0.305, 0.9779, 0.7585], ["O", 0.5445, 0.634, 0.7866], ["Si", 0.8619, 0.2525, 0.5623], ["O", 0.6613, 0.005, 0.6188], ["Ba", 0.1031, 0.9218, 0.6739], ["O", 0.299, 0.9729, 0.5154], ["O", 0.9175, 0.1367, 0.5359], ["O", 0.7492, 0.9973, 0.4711], ["Ba", 0.404, 0.6044, 0.5243], ["O", 0.5139, 0.4924, 0.4654], ["O", 0.3838, 0.6323, 0.8483], ["O", 0.6586, 0.0147, 0.7139], ["Si", 0.8221, 0.8293, 0.7393], ["O", 0.0213, 0.5073, 0.7527], ["O", 0.7632, 0.3304, 0.5402], ["Si", 0.9076, 0.588, 0.7444], ["O", 0.0073, 0.5116, 0.9419], ["O", 0.8983, 0.8979, 0.521], ["Ba", 0.7989, 0.3415, 0.8169], ["O", 0.8934, 0.9771, 0.5953], ["Si", 0.9549, 0.0017, 0.5512], ["O", 0.3836, 0.3736, 0.9838], ["O", 0.7712, 0.5601, 0.7655], ["O", 0.4792, 0.8161, 0.5018], ["Ba", 0.7375, 0.3671, 0.6853], ["Ba", 0.4146, 0.4619, 0.901], ["O", 0.8702, 0.5789, 0.6957], ["Si", 0.3226, 0.2723, 0.8162], ["Ba", 0.182, 0.5983, 0.6895], ["O", 0.5644, 0.1001, 0.8948], ["O", 0.8099, 0.2013, 0.7363], ["O", 0.2939, 0.9517, 0.5975], ["Ba", 0.5609, 0.2453, 0.5749], ["O", 0.6044, 0.1196, 0.5161], ["O", 0.3514, 0.7516, 0.7784], ["Si", 0.7246, 0.554, 0.5988], ["O", 0.128, 0.1216, 0.9867], ["O", 0.5436, 0.2107, 0.9641], ["O", 0.6518, 0.6249, 0.424], ["O", 0.1538, 0.6521, 0.8943], ["Si", 0.3674, 0.8863, 0.4826], ["Si", 0.7955, 0.0561, 0.6235], ["O", 0.3026, 0.402, 0.7049], ["O", 0.5771, 0.1114, 0.4341], ["Si", 0.0846, 0.5767, 0.4766], ["O", 0.6779, 0.0049, 0.9571], ["O", 0.2668, 0.3542, 0.8506], ["O", 0.9637, 0.3397, 0.654], ["O", 0.3001, 0.786, 0.6525], ["Ba", 0.7709, 0.5086, 0.49], ["O", 0.851, 0.0648, 0.6688], ["O", 0.4813, 0.7965, 0.5995], ["O", 0.6373, 0.4452, 0.6123], ["Ba", 0.1641, 0.558, 0.8203], ["Si", 0.8707, 0.4961, 0.9252], ["O", 0.7813, 0.456, 0.9607], ["O", 0.1479, 0.1128, 0.7166], ["O", 0.1331, 0.6341, 0.4334], ["Ba", 0.976, 0.991, 0.8253], ["O", 0.1636, 0.7996, 0.7338], ["Si", 0.792, 0.0733, 0.7159], ["O", 0.0988, 0.9874, 0.5556], ["Ba", 0.1842, 0.2658, 0.6587], ["Ba", 0.296, 0.8412, 0.8938], ["O", 0.9796, 0.9606, 0.4507], ["Si", 0.2369, 0.847, 0.7721], ["Si", 0.8606, 0.6682, 0.8572], ["O", 0.731, 0.6634, 0.635], ["O", 0.2731, 0.7836, 0.4643], ["Si", 0.4053, 0.3364, 0.7327], ["O", 0.507, 0.8335, 0.8345], ["O", 0.8742, 0.9666, 0.7421], ["O", 0.8545, 0.3851, 0.4132], ["O", 0.1115, 0.4897, 0.6169], ["O", 0.7834, 0.7985, 0.6933], ["O", 0.2357, 0.5482, 0.9582], ["O", 0.1273, 0.1273, 0.425], ["Si", 0.6351, 0.1327, 0.9365], ["O", 0.7201, 0.6556, 0.8367], ["O", 0.7975, 0.1926, 0.6027], ["Si", 0.2469, 0.0244, 0.5579], ["O", 0.3749, 0.1842, 0.7297], ["O", 0.6983, 0.6197, 0.5567], ["O", 0.1689, 0.8648, 0.8141], ["O", 0.3769, 0.3614, 0.7809], ["O", 0.624, 0.6229, 0.9844], ["O", 0.9411, 0.5726, 0.8342], ["Si", 0.8468, 0.6928, 0.6643], ["Si", 0.1151, 0.6113, 0.9378], ["O", 0.875, 0.8678, 0.982], ["O", 0.2248, 0.1811, 0.7922], ["Si", 0.6654, 0.1198, 0.4732], ["O", 0.6657, 0.1445, 0.8246], ["O", 0.1863, 0.5282, 0.5072], ["O", 0.8254, 0.6208, 0.9035], ["O", 0.9275, 0.7346, 0.7521], ["O", 0.5849, 0.3345, 0.8669], ["O", 0.2902, 0.2856, 0.4498], ["O", 0.7563, 0.2065, 0.9278], ["O", 0.2683, 0.1667, 0.5641], ["O", 0.9304, 0.1648, 0.8727], ["O", 0.3966, 0.9634, 0.4426], ["O", 0.5416, 0.3595, 0.7205], ["Ba", 0.6436, 0.8645, 0.5512], ["O", 0.9734, 0.252, 0.9503], ["Si", 0.8891, 0.2417, 0.9103], ["O", 0.2654, 0.7217, 0.574], ["Si", 0.6865, 0.6603, 0.7899], ["Si", 0.8619, 0.9061, 0.4725], ["O", 0.4736, 0.7585, 0.9481], ["O", 0.9777, 0.6488, 0.4983], ["Ba", 0.5507, 0.8488, 0.6692], ["O", 0.4292, 0.1766, 0.8328], ["O", 0.8077, 0.7818, 0.4531], ["O", 0.8721, 0.383, 0.8936]]}, "definitions": "The barrier for holes is the channel's valence edge less the insulator's, and that for electrons is the insulator's conduction edge less the channel's. By our own rule, the glass's valence edge passes over one filled level for every 20 anions, which in oxides usually puts it 0.2 to 0.7 eV under the highest, and with nitrogen can put it further. Its conduction edge passes over up to as many empty levels that are spread over fewer than ten atoms.", "run_times": ["r²SCAN and HSE06 on the channel's crystal in our DFT code (8 atoms): 120 s on 16 vCPUs (Intel Xeon).", "melt, quench and vibrations of the glass with PET-MAD, 6 runs (104 atoms): 977 to 2,021 s each on 4 vCPUs (AMD EPYC, Intel Xeon).", "r²SCAN relaxation of the glass in our DFT code, 6 runs (104 atoms): 149 to 1,485 s each on 16 vCPUs (AMD EPYC, Intel Xeon).", "levels of the glass in our DFT code, once with HSE06 and twice with dielectric-dependent PBE0, 6 runs (104 atoms): 160 to 282 s each on 16 vCPUs (AMD EPYC).", "melt and quench of the insulator on the channel with PET-MAD, 10 runs (221 atoms): 828 to 1,440 s each on 16 vCPUs (AMD EPYC).", "r²SCAN relaxation of the stack in our DFT code, 10 runs (221 atoms): 149 to 398 s each on 16 vCPUs (AMD EPYC, Intel Xeon)."]}